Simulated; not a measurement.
{"formula": "TiSn2V2S6", "space_group": "C2/m", "property": "electric field gradients and quadrupole couplings", "method": {"name": "r²SCAN", "program": "dft", "known_error": "In our tests on 74 crystals, none a known magnet or with a U, 83 quadrupole couplings lay typically 10% from the measured ones, but small ones can be far off, and in four salts with nearly degenerate d orbitals Fe's Mössbauer splittings were mostly 1.6 to 3 times too large."}, "notes": ["The gradients are for atoms at rest. Vzz is the tensor's principal value of largest size. A coupling is the size of eQVzz/h, for the isotope's tabulated quadrupole moment Q (Stone, IAEA, INDC(NDS)-0833, 2021). A site's number counts its element's sites in the structure's order.", "Spin–orbit coupling is left out, which can move the gradients at and beside Sn. In our tests it moved some heavy elements' by next to nothing, and Bi's in Bi₂Se₃ by over half.", "The remaining notes are on the crystal's structure and ground state.", "Without a U, r²SCAN can turn an insulating sulfide or selenide with moments into a metal, as r²SCAN did GaV₄S₈ in our tests, though most such metals had no gap in HSE06 either.", "r²SCAN can give a metal moments that are too large, or that the real one lacks, and can choose the wrong order."], "caution": "Some of these results are doubtful; see the notes after them.", "values": {"sites": {"Ti": {"Vzz_1e21_V_per_m2": -1.76, "asymmetry": 0.38, "isotope": "49Ti", "quadrupole_coupling_size_MHz": 10.5, "highest_NQR_line_MHz": 2.22}, "Sn": {"Vzz_1e21_V_per_m2": -24.0, "asymmetry": 0.2}, "V": {"Vzz_1e21_V_per_m2": -3.79, "asymmetry": 0.37, "Vzz_axis": "at 82° to its shortest bond (to S)", "isotope": "51V", "quadrupole_coupling_size_MHz": 4.77, "highest_NQR_line_MHz": 1.01}, "S1": {"Vzz_1e21_V_per_m2": -2.33, "asymmetry": 0.5, "isotope": "33S", "quadrupole_coupling_size_MHz": 3.9, "highest_NQR_line_MHz": 2.03}, "S2": {"Vzz_1e21_V_per_m2": 4.26, "asymmetry": 0.51, "isotope": "33S", "quadrupole_coupling_size_MHz": 7.15, "highest_NQR_line_MHz": 3.73}}}, "structure": {"cell": {"a": 6.036, "b": 10.342, "c": 7.694, "beta": 104.84}, "sites": [["Ti", "2a", 0, 0, 0], ["Sn", "4h", 0, 0.287, 0.5], ["V", "4g", 0, 0.3465, 0], ["S", "4i", 0.3921, 0, 0.1977], ["S", "8j", 0.1057, 0.1673, 0.8187]], "relaxed_in": "r²SCAN", "starting_structure": "a calculated one from the Alexandria database"}, "ground_state": {"method": "r²SCAN", "program": "dft", "energy_above_hull_meV_per_atom": 82, "magnetic_order": "antiferromagnetic"}, "notes_on_the_results": {"notes": ["By Löwdin's projections, V's d orbitals hold 3.72 electrons, and dxy + dx²−y² − (dxz + dyz)/2 − dz² is −0.22, with z along the axis of Vzz. These counts move charge from anions to cations, so they compare only between sites with like neighbours, and to about 0.03 electron. A positive imbalance makes Vzz more positive, but uneven p orbitals, which aren't counted, often outweigh it.", "At Ti, Sn, S1 and S2, a coarser mesh of k-points may change the gradient by up to a quarter, or by 0.04 × 10²¹ V/m² where it is small.", "The gradients are those of the magnetic state, whose order, uneven filling of the orbitals or slight distortion can give a site a gradient or an asymmetry that the structure's symmetry forbids. Where it makes a site's atoms differ, the largest is given. Vzz runs from +4.06 to +4.26 at S2. An NQR line leaves out the hyperfine field of that order, which would split it.", "The remaining notes are on the crystal's structure and ground state.", "In its magnetic order, a distortion strains the crystal by up to 0.6% and shifts atoms by up to 0.03 Å, which is averaged out in the structure that is given."]}, "run_times": {"this_property": ["r²SCAN single point with electric field gradients, 2 runs (22 atoms, spin-polarised): 2.2 min (192 k-points) and 6.0 min (420 k-points) on 16 vCPUs (AMD EPYC).", "r²SCAN single point (22 atoms, 224 k-points, spin-polarised): 2.5 min on 16 vCPUs (AMD EPYC).", "Together these used 2.9 vCPU-hours."]}}